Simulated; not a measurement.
{"formula": "AuBi2As", "space_group": "R-3m", "property": "Bader charges", "method": {"name": "r²SCAN+rVV10, with Bader's analysis of the density", "program": "our DFT code", "known_error": "In our tests on over 100 crystals, our DFT code's and VASP's mean charges of an element differed by 0.01 e in the median, and by about 0.3 e at most, in perchlorates, where our DFT code's match a calculation with all the electrons."}, "notes": ["A Bader charge is not an oxidation state: in a salt it's usually smaller, and in an alloy it also counts how the atoms share the space.", "Our own script averages the atoms' charges, and gives any maximum of the density on a bond between two like atoms of a non-metal or metalloid to those atoms.", "Electrons between the atoms, as in an electride, count as an atom's unless the density has a maximum there.", "The values leave out spin–orbit coupling."], "structure": {"cell": {"a": 4.1, "c": 21.117}, "sites": [["Au", "3a", 0, 0, 0], ["Bi", "6c", 0, 0, 0.2518], ["As", "3b", 0, 0, 0.5]], "relaxed_in": "r²SCAN+rVV10", "starting_structure": "a calculated one from the Alexandria database"}, "values": {"mean_charges_e": {"Au": -0.66, "Bi": 0.6, "As": -0.54}, "mean_basin_volumes_Å3": {"Au": 25.9, "Bi": 25.6, "As": 25.5}}, "ground_state": {"method": "r²SCAN+rVV10", "program": "our DFT code", "energy_above_hull_meV_per_atom": 53, "magnetic_order": "none"}, "run_times": {"this_property": ["Our DFT code, r²SCAN+rVV10 single point with Bader charges (4 atoms, 2,646 k-points): 33 s on 4 vCPUs (AMD EPYC)."]}}